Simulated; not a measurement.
{"formula": "Sr2MgAg4In3", "space_group": "P-4m2", "property": "relaxed structure and formation energy", "method": {"name": "r²SCAN", "program": "dft", "known_error": "On alloys and other crystals with few anions or none in our tests, it missed measured formation enthalpies by 0.05 eV per atom and volumes by 1.5% on average. Its competing phases and elements may have used any of our builds. Put on one zero, their energies agreed within 0.13 meV per atom in nine of ten, but about one magnetic run in fifty ended in another state."}, "notes": ["A learned potential took the relaxation's first steps, and DFT finished it. No distortion of lower symmetry was looked for, except any that an order of spins or orbitals brings, so the crystal may be unstable against one.", "The hull is built from a list of measured and predicted phases of these elements, in the same method. Most of those were relaxed by a learned potential and then loosely by DFT, which in a few left the potential's cell as it was.", "In our tests the cohesive energies of 22 transition metals missed by 0.4 eV per atom on average, and a compound carries its elements' errors in proportion.", "The states at the Fermi level are averaged over about 0.1 eV.", "A label such as Ag1 counts that element's sites, in the structure's order.", "Our list of phases has no other structure of this formula, so none was compared."], "values": {"formation_energy_eV_per_atom": -0.312, "energy_above_hull_meV_per_atom": 66, "cohesive_energy_eV_per_atom": 2.71, "band_gap_eV": 0.0, "states_at_fermi_level_per_eV_per_atom": 0.53, "unenhanced_sommerfeld_coefficient_mJ_per_K2_per_mol_of_atoms": 1.25, "density_g_per_cm3": 6.39, "volume_Å3_per_atom": 25.34, "magnetic_order": "none", "dimensions_of_bonding": 3, "is_polar": false, "nearest_neighbours_Å": {"Ag–In": 2.74, "Mg–Ag": 2.81, "Sr–In": 3.55}, "neighbours": {"Sr": "6 In (4 at 3.55 and 2 at 3.81 Å), 8 Ag (4 at 3.60 and 4 at 3.66 Å) and 2 Mg at 3.81 Å", "Mg": "4 Ag at 2.81 Å, 4 In at 3.30 Å and 4 Sr at 3.81 Å [distorted cuboctahedron]", "Ag1 and Ag2": "4 In at 2.78 Å, 4 Ag at 3.30 Å and 4 Sr at 3.66 Å [distorted cuboctahedron]", "Ag3": "3 In (1 at 2.74 and 2 at 2.81 Å), 2 Mg at 2.81 Å and 4 Sr at 3.60 Å", "In1": "4 Ag at 2.81 Å, 4 Mg at 3.30 Å and 4 Sr at 3.81 Å [distorted cuboctahedron]", "In2": "5 Ag (1 at 2.74 and 4 at 2.78 Å) and 4 Sr at 3.55 Å"}, "lowest_mixture_of_other_formulas": [{"formula": "SrIn2", "space_group": "P6_3/mmc", "share_of_atoms": 0.45, "formation_energy_eV_per_atom": -0.621, "structure_is_from": "the Materials Project"}, {"formula": "SrAg5", "space_group": "P6/mmm", "share_of_atoms": 0.3, "formation_energy_eV_per_atom": -0.181, "structure_is_from": "the Materials Project"}, {"formula": "MgAg", "space_group": "Pm-3m", "share_of_atoms": 0.14, "formation_energy_eV_per_atom": -0.211, "structure_is_from": "the Materials Project"}, {"formula": "Mg3Ag8", "space_group": "C2/m", "share_of_atoms": 0.11, "formation_energy_eV_per_atom": -0.133, "structure_is_from": "Alexandria"}], "energy_above_that_mixture_meV_per_atom": 66}, "structure": {"cell": {"a": 4.661, "c": 11.663}, "sites": [["Sr", "2g", 0, 0.5, 0.2584], ["Mg", "1a", 0, 0, 0], ["Ag", "1c", 0.5, 0.5, 0.5], ["Ag", "1d", 0, 0, 0.5], ["Ag", "2g", 0, 0.5, 0.8647], ["In", "1b", 0.5, 0.5, 0], ["In", "2g", 0, 0.5, 0.6295]], "relaxed_in": "r²SCAN", "before_relaxation": {"source": "a calculated one from the Alexandria database", "space_group": "P-4m2", "cell": {"a": 4.526, "c": 12.548}, "sites": [["Sr", "2g", 0, 0.5, 0.2526], ["Mg", "1a", 0, 0, 0], ["Ag", "1c", 0.5, 0.5, 0.5], ["Ag", "1d", 0, 0, 0.5], ["Ag", "2g", 0, 0.5, 0.8594], ["In", "1b", 0.5, 0.5, 0], ["In", "2g", 0, 0.5, 0.6365]]}}, "notes_on_the_results": {"notes": ["The formation energy is relative to fcc Sr (ferromagnetic in r²SCAN, unlike the real metal; the moments lower that metal by about 8 meV per Sr atom), hcp Mg, fcc Ag and tetragonal In.", "No lower state came from starting with parallel spins."]}, "run_times": {"relaxation_and_ground_state": ["The learned potential PET-MAD, first guess at the structure, which DFT may not use (10 atoms): 14 s on 4 vCPUs (AMD EPYC).", "r²SCAN single point, 5 runs (10 atoms): from 17 s (128 k-points, light settings) to 34 s (384 k-points) on 4 vCPUs (AMD EPYC), summing to 2.1 min.", "r²SCAN relaxation (10 atoms, 144 k-points, 4 steps): 62 s on 4 vCPUs (AMD EPYC).", "r²SCAN relaxation (10 atoms, 384 k-points, 5 steps): 21 s on 16 vCPUs (AMD EPYC).", "r²SCAN single point with band energies (10 atoms, 196 k-points, bands at 101 k-points): 18 s on 16 vCPUs (AMD EPYC).", "Together these used 24 vCPU-minutes."]}}